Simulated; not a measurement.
{"formula": "NiCu2Al3", "space_group": "P4/mmm", "property": "relaxed structure and formation energy", "method": {"name": "r²SCAN", "program": "dft", "known_error": "On alloys and other crystals with few anions or none in our tests, it missed measured formation enthalpies by 0.05 eV per atom and volumes by 1.5% on average. Its competing phases and elements may have used any of our builds. Put on one zero, their energies agreed within 0.13 meV per atom in nine of ten, but about one magnetic run in fifty ended in another state."}, "notes": ["A learned potential took the relaxation's first steps, and DFT finished it. No distortion of lower symmetry was looked for, except any that an order of spins or orbitals brings, so the crystal may be unstable against one.", "The hull is built from a list of measured and predicted phases of these elements, in the same method. Most of those were relaxed by a learned potential and then loosely by DFT, which in a few left the potential's cell as it was.", "In our tests the cohesive energies of 22 transition metals missed by 0.4 eV per atom on average, and a compound carries its elements' errors in proportion.", "The states at the Fermi level are averaged over about 0.1 eV.", "A label such as Al1 counts that element's sites, in the structure's order.", "The formation energy is relative to ferromagnetic fcc Ni, fcc Cu and fcc Al.", "Our list of phases has no other structure of this formula, so none was compared."], "values": {"formation_energy_eV_per_atom": -0.376, "energy_above_hull_meV_per_atom": 38, "cohesive_energy_eV_per_atom": 4.25, "band_gap_eV": 0.0, "states_at_fermi_level_per_eV_per_atom": 0.2, "unenhanced_sommerfeld_coefficient_mJ_per_K2_per_mol_of_atoms": 0.47, "density_g_per_cm3": 5.92, "volume_Å3_per_atom": 12.47, "magnetic_order": "none", "dimensions_of_bonding": 3, "is_polar": false, "nearest_neighbours_Å": {"Ni–Al": 2.48, "Cu–Al": 2.55}, "neighbours": {"Ni": "8 Al at 2.48 Å, 2 Cu at 2.90 Å and 4 Ni at 2.92 Å", "Cu": "8 Al (4 at 2.55 and 4 at 2.56 Å), 1 Ni at 2.90 Å and 5 Cu (4 at 2.92 and 1 at 2.98 Å)", "Al1": "8 Cu at 2.55 Å and 6 Al (4 at 2.92 and 2 at 3.01 Å)", "Al2": "4 Ni at 2.48 Å, 4 Cu at 2.56 Å and 6 Al (1 at 2.75, 4 at 2.92 and 1 at 3.01 Å)"}, "lowest_mixture_of_other_formulas": [{"formula": "Ni3CuAl6", "space_group": "Pm", "share_of_atoms": 0.351, "formation_energy_eV_per_atom": -0.556, "structure_is_from": "our own calculations"}, {"formula": "Cu9Al4", "space_group": "P-43m", "share_of_atoms": 0.342, "formation_energy_eV_per_atom": -0.23, "structure_is_from": "the Materials Project"}, {"formula": "NiCuAl3", "space_group": "P3m1", "share_of_atoms": 0.307, "formation_energy_eV_per_atom": -0.457, "structure_is_from": "our own calculations"}], "energy_above_that_mixture_meV_per_atom": 38}, "structure": {"cell": {"a": 2.922, "c": 8.767}, "sites": [["Ni", "1a", 0, 0, 0], ["Cu", "2g", 0, 0, 0.3303], ["Al", "1d", 0.5, 0.5, 0.5], ["Al", "2h", 0.5, 0.5, 0.1569]], "relaxed_in": "r²SCAN", "before_relaxation": {"source": "a calculated one from the Alexandria database", "space_group": "P4/mmm", "cell": {"a": 2.976, "c": 8.698}, "sites": [["Ni", "1a", 0, 0, 0], ["Cu", "2g", 0, 0, 0.3316], ["Al", "1d", 0.5, 0.5, 0.5], ["Al", "2h", 0.5, 0.5, 0.1581]]}}, "notes_on_the_results": {"notes": ["The relaxed crystal is itself among the listed phases, one from Alexandria.", "No lower state came from starting with parallel spins."]}, "run_times": {"relaxation_and_ground_state": ["The learned potential PET-OMat, first guess at the structure, which DFT may not use (6 atoms): 8 s on 4 vCPUs (Intel Xeon).", "r²SCAN single point, 5 runs (6 atoms): from 7 s (432 k-points, light settings) to 14 s (1,152 k-points) on 4 vCPUs (Intel Xeon), summing to 49 s.", "r²SCAN relaxation (6 atoms, 486 k-points, 6 steps): 15 s on 4 vCPUs (Intel Xeon).", "r²SCAN relaxation (6 atoms, 1,152 k-points, 5 steps): 13 s on 16 vCPUs (Intel Xeon).", "r²SCAN single point with band energies (6 atoms, 588 k-points, bands at 256 k-points): 13 s on 4 vCPUs (Intel Xeon).", "Together these used 9.1 vCPU-minutes."]}}